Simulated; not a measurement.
{"formula": "WFe3Al2", "space_group": "P4/mmm", "property": "orbital make-up of the electronic states", "method": {"name": "r²SCAN, with Löwdin's projections of the states", "program": "our DFT code", "known_error": "In our tests on 61 crystals, our DFT code and VASP agreed within 0.05 eV on a centre and 1 point on a share nine times in ten, but another choice of orbitals often changes a share by 10 to 60% of itself, and typically moves a centre by 0.1 eV, or by 0.3 for an early metal's d and 0.7 for a metal's p."}, "notes": ["Our DFT code projects the states on free atoms' orbitals, made orthogonal by Löwdin's method, and our own script averages over energy, so counts and shares are approximate.", "A shell's centre is the mean energy of the middle 80% of its filled states, over all its element's atoms, and its marks are the means around their 10% and 90% points. Its count includes its share of the bonds, so a formally empty shell has one too.", "Energies are from the Fermi level, and states are counted down to −12 eV, or −17 for W 5d and Al 3p. A shell may have gaps between its marks, so its centre is a mean and needn't be a level. Weight in a distant band can pull a mark far out, and the centre too.", "Densities of states are of both spins, and are converged to about 5%, except beside narrow peaks and in dips. Those at the Fermi level are averaged over about 0.1 eV, so beside a steep edge they take in its tail.", "The rest of the states lies in shells that aren't named, such as most elements' outer s, or in no orbital, as between the atoms. Most metals' empty p shells aren't projected on, so their neighbours' counts and shares take in part of that weight.", "These states are calculated without spin–orbit coupling, which would split W 5d.", "The remaining notes are on the crystal's structure and ground state.", "r²SCAN puts the magnetic metals Cr, Fe and Co too low in energy beside many of their compounds, so one that has been made can seem unstable, most of all where that element is among its competing phases.", "r²SCAN can give a metal moments that are too large, or that the real one lacks, and can choose the wrong order."], "structure": {"cell": {"a": 2.958, "c": 8.795}, "sites": [["W", "1a", 0, 0, 0], ["Fe", "1d", 0.5, 0.5, 0.5], ["Fe", "2h", 0.5, 0.5, 0.1742], ["Al", "2g", 0, 0, 0.3381]], "relaxed_in": "r²SCAN", "starting_structure": "a calculated one from the Alexandria database"}, "values": {"filled_shells": {"W 5d": {"electrons_per_atom": 5.0, "centre_eV": -2.7, "lower_mark_eV": -5.0, "upper_mark_eV": -0.7}, "Fe 3d": {"electrons_per_atom": 6.9, "centre_eV": -2.27, "lower_mark_eV": -4.3, "upper_mark_eV": -0.7}, "Al 3p": {"electrons_per_atom": 2.5, "centre_eV": -3.91, "lower_mark_eV": -7.6, "upper_mark_eV": -1.1}}, "states_at_the_fermi_level_per_eV_per_atom": 0.49, "mean_states_per_eV_per_atom_in_ranges_from_the_fermi_level": {"−1.5 to 0 eV": 1.15, "−0.3 to 0 eV": 0.5, "0 to 0.3 eV": 0.48, "0 to 1.5 eV": 0.5}, "shares_at_the_fermi_level_percent": {"Fe 3d": 70, "W 5d": 13, "Al 3p": 9, "the rest": 7}, "states_at_the_fermi_level_per_eV_per_atom_of_its_element": {"W 5d": 0.39, "Fe 3d": 0.69, "Al 3p": 0.14}}, "ground_state": {"method": "r²SCAN", "program": "our DFT code", "energy_above_hull_meV_per_atom": 105, "magnetic_order": "antiferromagnetic"}, "notes_on_the_results": {"notes": ["Within 1.5 eV of the Fermi level the density of states, per eV and atom and averaged over about 0.1 eV, is highest (1.94) at −0.95 eV. It stays above half of that from −1.58 to −0.48 eV, which reaches beyond those 1.5 eV. Within 1.5 eV of the Fermi level it is lowest (0.39) at +0.70 eV."]}, "run_times": {"this_property": ["Our DFT code, r²SCAN single point with density of states (12 atoms, 9×9×9 k-mesh, 16×16×16 k-mesh for the density of states, spin-polarised): 45 s on 16 vCPUs (AMD EPYC)."]}}